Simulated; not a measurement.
{"formula": "CaAmV2O8", "space_group": "I-4m2", "property": "band gap", "method": {"name": "HSE06, without phonons or spin–orbit coupling", "program": "our DFT code", "known_error": "We have no test on such magnets, and in our tests on four magnetic dioxides of actinides HSE06 missed the measured gap by 0.3 eV on average."}, "notes": ["The least direct gap is taken within one spin.", "With americium this gap may depend on the code: in our one test, of its diiodide, VASP's was 0.4 eV narrower than our DFT code's.", "HSE06's band edges were sought on its k-mesh, at points where the ground state's bands lie at or near their edges, and where its own levels pointed to a narrower gap. So a place that symmetry doesn't fix is usually taken from those bands, and is only rough.", "Spin–orbit coupling, which is left out, splits a partly filled f shell, and may change this gap markedly.", "Coordinates of k are in the reciprocal axes of the conventional cell.", "The remaining notes are on the crystal's structure and ground state.", "Nearly all the compounds of Am from which the hull is built are copies of like elements' compounds, so a missing competing phase is likelier than usual.", "A partly filled 5f shell has several states in r²SCAN, and a calculation can end in one that is up to 0.1 eV per atom above the lowest, with another gap and another ranking of the magnetic orders. In our tests against measurement, r²SCAN bound trivalent americium too weakly, by about 0.8 eV for each Am atom, and tetravalent by 0.4. So it can make americium divalent where it really isn't.", "r²SCAN puts the filled 5f levels of americium too high and the empty ones too low, so the real gap may be much wider than r²SCAN's, as it was by 1.5 to 2 eV in our tests of three dioxides.", "r²SCAN can choose the wrong magnetic order, or give one to a crystal that really has none."], "caution": "The crystal's structure or ground state is in some doubt; see the notes after the results.", "values": {"band_gap_eV": 2.18, "gap_type": "indirect, but nearly direct", "valence_top_at": "near k = (0, 0, 0.48)", "conduction_bottom_at": "zone-boundary point k = (0.5, 0.5, 0.5)", "least_direct_gap_eV": 2.2, "least_direct_gap_at": "near k = (0, 0, 0.4)", "band_gap_with_spin_orbit_eV": null}, "structure": {"cell": {"a": 7.177, "c": 6.299}, "sites": [["Ca", "2a", 0, 0, 0], ["Am", "2c", 0, 0.5, 0.25], ["V", "2b", 0, 0, 0.5], ["V", "2d", 0, 0.5, 0.75], ["O", "8i", 0.1871, 0, 0.6682], ["O", "8i", 0.3213, 0, 0.0716]], "relaxed_in": "r²SCAN", "starting_structure": "a guess, made by putting other elements into another crystal's structure, with its cell estimated from like compounds, by learned potentials and a fit to DFT's volumes"}, "ground_state": {"method": "r²SCAN", "program": "our DFT code", "energy_above_hull_meV_per_atom": 8, "band_gap_eV": 0.61, "band_gap_with_spin_orbit_eV": 0.56, "magnetic_order": "ferromagnetic"}, "notes_on_the_results": {"notes": ["Both edges belong to the majority spin.", "HSE06 with spin–orbit coupling isn't set up here for magnets. The change that the coupling makes in r²SCAN would leave a gap of 2.13 eV, but what it does to this partly filled shell there needn't hold in HSE06.", "The remaining notes are on the crystal's structure and ground state.", "The ground state's moments on americium are the spins alone, without the orbital moments that spin–orbit coupling brings. The real moments on americium, and their order, may be quite different, or they may vanish."]}, "run_times": {"this_property": ["Our DFT code, HSE06 single point with band energies, 2 runs (12 atoms, 45 k-points, bands at 7 k-points, spin-polarised): 4.6 to 9.8 min each on 16 vCPUs.", "Our DFT code, PBEsol+U single point, 2 runs (12 atoms, 3×3×3 k-mesh, spin-polarised): 7 s each on 4 vCPUs.", "Our DFT code, PBEsol+U search for the lowest filling of the orbitals (12 atoms, 3×3×3 k-mesh, spin-polarised, light settings): 34 s on 4 vCPUs (Intel Xeon).", "Together these used 3.9 vCPU-hours."]}}